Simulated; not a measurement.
{"case": "Al in place of Ge or Si at the interface of NiSi₀.₅Ge₀.₅(10-1) on Si₀.₅Ge₀.₅(111)", "method": "The results below are calculated by density functional theory, and not measured. Each follows the name of its functional. The learned potential PET-MAD relaxed 366 starting structures. From its lowest and displacements of the best, r²SCAN in our DFT code (PAW, 500 eV, Gaussian smearing of 0.1 eV) relaxed 30 to 0.02 eV/Å on a shifted 3×3 k-mesh, and gave the listed sites' values on 6×5. The slab has a dipole correction. Its two ends are held, at the distance that PET-MAD's relaxation or else the clean cell gave, unless r²SCAN's stress across it was over 0.3 GPa and so reset that. HSE06, also in our DFT code, ran on the whole cell at r²SCAN's structures. Its value is its difference from r²SCAN on 3×3, added to r²SCAN's. Taking that on 2×2 instead moves the energies and shifts that are given by up to 0.04 eV. For 4 of HSE06's sites our DFT code warned that a state with a gap or unpaired electrons might lie lower, which wasn't pursued. Band edges are the bulk crystal's in the same functional, placed in the cell by the potential at its atoms. For the lower density, only each region's lowest site, and any undistorted rival of a distorted one, were relaxed again by r²SCAN in a wider cell, with spin where they had it and values on 3×3. The meshes leave a change of under about 0.03 eV between the densities unresolved. A site has spin only where a moment is given. Nothing has spin–orbit coupling.", "check_against_measurements": "This method failed its check against measurements: r²SCAN missed 14 segregation and partition energies at silicides and germanides by 0.46 eV (root mean square), against 0.28 eV for guessing zero, though nearly all of those rest on one study each and about half weren't at equilibrium. Its shifts at the lowest site missed 22 measured changes in the effective barrier, mostly at unknown densities of dopant, by 0.26 eV, against 0.29 eV for guessing no change, and had the right sign for only 11 of the 15 that were 0.1 eV or more. No measurement tested the segregation energy from the semiconductor's interior, which site is lowest, the barriers themselves, or any value in HSE06 or at the lower density.", "numerical_checks": "In 24 cases at contacts, r²SCAN single points in VASP came within 0.08 eV of our DFT code's for one segregation energy each and any shift, and a finer k-mesh moved those by up to 0.04 eV. A longer search found no lower site for that energy but for a form of Se in Si that only a dense sheet can take. A slab thinner by a fifth moved four dopants' energies at one contact by up to 0.07 eV from the semiconductor's interior and 0.13 eV from the metal's.", "limits": "This is one ordered interface at 0 K, with one dopant atom in each cell. It has no steps, dislocations, vacancies, clusters or second phases, which can dominate a real sample, and nothing tests whether so much of the dopant would dissolve.", "interface": "Calculated figures here are r²SCAN's, unless another method is named. NiSi₀.₅Ge₀.₅ (MnP type, with a = 5.21, b = 3.38 and c = 5.72 Å before straining) is laid with its (10-1) face on Si₀.₅Ge₀.₅(111), and its [1 0 1] direction along the semiconductor's [0 −1 1]. The semiconductor has r²SCAN's own lattice, and the contact is strained to fit it, by +1.4% along that direction and +0.5% across it. That leaves it under a mean tension of 2.2 GPa, which a relaxed film lacks. That stress lowers a dopant's energy inside the contact by about 0.07 eV for each 5 Å³ that it adds, and does the opposite for one that shrinks the crystal. This orientation was picked because it fits a small cell, and needn't be the one in which a real film grows. The SiGe is an ordered stand-in for the random alloy, in which every atom has two Si and two Ge neighbours. The contact's Si and Ge are ordered too. The Si₀.₅Ge₀.₅ ends in a plane of 2 Ge and 2 Si. The next plane has 2 Si and 2 Ge, and the one over it 4 Ni and 2 Ge. At the interface, 2 Si and 1 Ge lie off the contact's own sites, and are counted with it. The bonds from the semiconductor to the contact, up to 1.2 times the sum of the covalent radii, are 2 Ge–Ge of 2.40 to 2.42 Å and 2 Si–Si of 2.38 to 2.44 Å. The slab has 30 Å of the semiconductor under 16 Å of the contact. The contact's far face is held on the strained crystal's sites, and is bare. Hydrogen closes every bond of the semiconductor's far face. The learned potential PET-MAD searched over where each crystal ends and how the two lie, with single atoms of Ni and Si added or removed, and r²SCAN relaxed 10 of its lowest structures. The lowest of those was taken. Short anneals with that potential then found no lower arrangement of the same atoms. The search may have missed a lower structure, and kept only abrupt ones, so any mixing or further reaction of the two crystals is left out. The structure wasn't compared with a measured one.", "definitions": "The segregation energy is that of the cell with Al on the lowest site found at the interface, less that with it on the lowest found in one side's interior, both in place of Ge or Si. It is negative where the dopant prefers the interface, which reaches from about 4.6 Å under the boundary to 3.6 Å over it. The boundary is the height at which Si₀.₅Ge₀.₅, below, meets NiSi₀.₅Ge₀.₅. The energies in sites count from that lowest site at the interface. Every cell is neutral and has one dopant, so in an interior too the dopants form a sheet. Its carriers can pass to the other side, 1 to 2 nm away, so that reference isn't a bulk crystal's at a set Fermi level. The shift is the doped cell's barrier for electrons less the clean cell's, from the electrostatic potential at the deep atoms of each side, so that it includes any band bending in the first 1 to 2 nm. The barrier for holes changes by as much the other way. A barrier lies between the Fermi level and a band edge of bulk Si₀.₅Ge₀.₅, and is negative where the Fermi level is in that band. Al was also tried in place of Ni or as an interstitial, with DFT only where the potential put that near the lowest. Sites that replace different atoms are compared at the chemical potentials that the crystals Si, Ge and Ni₂SiGe set.", "warnings": ["Some of these results are doubtful; see the notes after them."], "dopant_density_in_1e14_per_cm2": 1.88, "segregation_energy_eV": {"from the interior of Si₀.₅Ge₀.₅": {"r2SCAN": -1.25, "HSE06": -1.38}, "from the interior of NiSi₀.₅Ge₀.₅": {"r2SCAN": -0.09, "HSE06": -0.07}}, "electron_barrier_shift_eV": {"r2SCAN": 0.03, "HSE06": 0.03}, "lowest_site_at_the_interface": {"relaxed_in": "r2SCAN", "place": "the second atomic layer of NiSi₀.₅Ge₀.₅", "sort": "in place of Ge", "height_over_the_boundary_A": 2.7, "neighbours": "4 Ni at 2.34 to 2.58 Å, 1 Si at 2.45 Å and 2 Ge at 2.72 to 2.76 Å", "replaces_atom": 94}, "partition_energy_eV": {"inside NiSi₀.₅Ge₀.₅ less inside Si₀.₅Ge₀.₅": {"r2SCAN": -1.16, "HSE06": -1.32}}, "barriers_eV": {"r2SCAN": {"clean": {"for electrons": 0.35, "for holes": 0.25}, "doped": {"for electrons": 0.38, "for holes": 0.22}}, "HSE06": {"clean": {"for electrons": 0.48, "for holes": 0.44}, "doped": {"for electrons": 0.51, "for holes": 0.41}}}, "at_a_lower_density_in_r2SCAN": {"dopant_density_in_1e14_per_cm2": 0.94, "segregation_energy_eV": {"from the interior of Si₀.₅Ge₀.₅": -1.18, "from the interior of NiSi₀.₅Ge₀.₅": -0.1}, "electron_barrier_shift_eV": 0.01, "neighbours_at_the_interface": "4 Ni at 2.34 to 2.55 Å, 1 Si at 2.46 Å and 1 Ge at 2.70 Å"}, "sites": [{"relaxed_in": "r2SCAN", "place": "the interior of Si₀.₅Ge₀.₅", "sort": "in place of Ge", "height_over_the_boundary_A": -14.8, "neighbours": "2 Si at 2.43 to 2.44 Å and 2 Ge at 2.44 Å", "replaces_atom": 39, "counts_as_the_interface": false, "energy_eV": {"r2SCAN": 1.3}, "raises_the_upper_ends_levels_against_the_lowers_by_eV": {"r2SCAN": -0.42}}, {"relaxed_in": "r2SCAN", "place": "the interior of Si₀.₅Ge₀.₅", "sort": "in place of Si", "height_over_the_boundary_A": -13.9, "neighbours": "2 Si at 2.43 to 2.44 Å and 2 Ge at 2.45 Å", "replaces_atom": 40, "counts_as_the_interface": false, "energy_eV": {"r2SCAN": 1.25, "HSE06": 1.38}, "raises_the_upper_ends_levels_against_the_lowers_by_eV": {"r2SCAN": -0.4}}, {"relaxed_in": "r2SCAN", "place": "the sixth atomic layer of Si₀.₅Ge₀.₅", "sort": "in place of Si", "height_over_the_boundary_A": -8.4, "neighbours": "2 Si at 2.43 Å and 2 Ge at 2.45 Å", "replaces_atom": 69, "counts_as_the_interface": false, "energy_eV": {"r2SCAN": 1.23}, "raises_the_upper_ends_levels_against_the_lowers_by_eV": {"r2SCAN": -0.35}}, {"relaxed_in": "r2SCAN", "place": "the third atomic layer of Si₀.₅Ge₀.₅", "sort": "in place of Si", "height_over_the_boundary_A": -4.3, "neighbours": "2 Si at 2.43 to 2.45 Å and 2 Ge at 2.44 Å", "replaces_atom": 52, "counts_as_the_interface": true, "energy_eV": {"r2SCAN": 1.09, "HSE06": 1.19}, "electron_barrier_shift_eV": {"r2SCAN": 0.34, "HSE06": 0.51}}, {"relaxed_in": "r2SCAN", "place": "the first atomic layer of Si₀.₅Ge₀.₅", "sort": "in place of Si", "height_over_the_boundary_A": -1.0, "neighbours": "2 Ge at 2.44 Å and 2 Si at 2.44 to 2.49 Å", "replaces_atom": 86, "counts_as_the_interface": true, "energy_eV": {"r2SCAN": 0.83}, "electron_barrier_shift_eV": {"r2SCAN": 0.31}}, {"relaxed_in": "r2SCAN", "place": "the first atomic layer of NiSi₀.₅Ge₀.₅", "sort": "in place of Si", "height_over_the_boundary_A": 1.1, "neighbours": "1 Si at 2.45 Å, 2 Ni at 2.52 Å and 2 Ge at 2.54 to 2.55 Å", "replaces_atom": 81, "counts_as_the_interface": true, "energy_eV": {"r2SCAN": 0.04, "HSE06": -0.01}, "electron_barrier_shift_eV": {"r2SCAN": 0.15, "HSE06": 0.17}}, {"relaxed_in": "r2SCAN", "place": "the first atomic layer of NiSi₀.₅Ge₀.₅", "sort": "in place of Si", "height_over_the_boundary_A": 1.3, "neighbours": "3 Si at 2.49 to 2.64 Å and 3 Ni at 2.51 to 2.58 Å", "replaces_atom": 87, "counts_as_the_interface": true, "energy_eV": {"r2SCAN": 0.15}, "electron_barrier_shift_eV": {"r2SCAN": 0.16}}, {"relaxed_in": "r2SCAN", "place": "the second atomic layer of NiSi₀.₅Ge₀.₅", "sort": "in place of Ge", "height_over_the_boundary_A": 2.7, "neighbours": "4 Ni at 2.34 to 2.58 Å, 1 Si at 2.45 Å and 2 Ge at 2.72 to 2.76 Å", "replaces_atom": 94, "counts_as_the_interface": true, "energy_eV": {"r2SCAN": 0.0, "HSE06": 0.0}, "electron_barrier_shift_eV": {"r2SCAN": 0.03, "HSE06": 0.03}}, {"relaxed_in": "r2SCAN", "place": "the third atomic layer of NiSi₀.₅Ge₀.₅", "sort": "in place of Si", "height_over_the_boundary_A": 3.2, "neighbours": "5 Ni at 2.44 to 2.54 Å, 3 Si at 2.58 to 2.80 Å and 1 Ge at 2.86 Å", "replaces_atom": 95, "counts_as_the_interface": true, "energy_eV": {"r2SCAN": 0.14}, "electron_barrier_shift_eV": {"r2SCAN": 0.03}}, {"relaxed_in": "r2SCAN", "place": "the interior of NiSi₀.₅Ge₀.₅", "sort": "in place of Ge", "height_over_the_boundary_A": 8.6, "neighbours": "6 Ni at 2.41 to 2.58 Å and 2 Ge at 2.74 Å", "replaces_atom": 117, "counts_as_the_interface": false, "energy_eV": {"r2SCAN": 0.11}}, {"relaxed_in": "r2SCAN", "place": "the interior of NiSi₀.₅Ge₀.₅", "sort": "in place of Ge", "height_over_the_boundary_A": 8.6, "neighbours": "6 Ni at 2.42 to 2.52 Å and 2 Ge at 2.75 to 2.76 Å", "replaces_atom": 136, "counts_as_the_interface": false, "energy_eV": {"r2SCAN": 0.09, "HSE06": 0.07}}], "change_in_an_electrons_potential_energy": {"about": "In r²SCAN, with the dopant on that lowest site: the median over the other atoms in slices of 4 Å, against the deep atoms of Si₀.₅Ge₀.₅.", "height_over_the_boundary_A": [-30, -26, -22, -18, -14, -10, -6, -2, 2, 6, 10, 14, 16], "eV": [0.0, 0.0, 0.0, 0.0, 0.0, 0.0, 0.0, 0.0, -0.01, 0.0, -0.03, -0.03, -0.04]}, "structures": {"about": "Cartesian positions in Å, both relaxed in r²SCAN. The doped one has the lowest site at the interface, and began from PET-MAD's relaxed structure. Atoms count from 1.", "cell": [[0.0, 6.7959, 0.0], [-7.8472, 0.0, 0.0], [0.0, 0.0, 61.7188]], "boundary_z": 38.8, "held_atoms": [1, 2, 3, 4, 13, 14, 15, 16, 25, 26, 27, 28, 126, 127, 128, 129, 130, 131, 132, 133, 145, 146, 147, 148, 149, 150, 151, 152], "clean": ["Si -3.906 2.321 8.062", "Ge -1.944 1.154 8.769", "Ge -1.944 5.625 8.037", "Si -3.906 4.532 8.863", "Si -3.904 4.570 11.219", "Ge -1.942 3.422 11.992", "Ge -1.942 1.106 11.210", "Si -3.903 6.789 12.037", "Si -3.902 0.033 14.403", "Ge -1.940 5.692 15.195", "Ge -1.940 3.374 14.430", "Si -3.901 2.250 15.237", "Si -7.829 2.321 8.062", "Ge -5.868 1.154 8.769", "Ge -5.868 5.625 8.037", "Si -7.829 4.532 8.863", "Si -7.827 4.570 11.219", "Ge -5.865 3.422 11.992", "Ge -5.865 1.106 11.210", "Si -7.827 6.789 12.037", "Si -7.825 0.033 14.403", "Ge -5.863 5.692 15.195", "Ge -5.864 3.374 14.430", "Si -7.825 2.250 15.237", "H -3.906 2.386 6.569", "H -1.944 5.560 6.500", "H -7.829 2.386 6.569", "H -5.867 5.560 6.500", "Si -3.900 2.293 17.605", "Ge -1.938 1.160 18.400", "Ge -1.938 5.640 17.634", "Si -3.900 4.512 18.438", "Si -3.898 4.554 20.808", "Ge -1.935 3.423 21.605", "Ge -1.936 1.108 20.837", "Si -3.897 6.775 21.639", "Si -3.896 0.022 24.008", "Ge -1.933 5.687 24.804", "Ge -1.933 3.370 24.044", "Si -3.894 2.240 24.847", "Si -3.891 2.283 27.218", "Ge -1.930 1.147 28.023", "Ge -1.931 5.635 27.240", "Si -3.897 4.510 28.033", "Si -3.898 4.558 30.398", "Ge -1.944 3.420 31.182", "Ge -1.926 1.091 30.467", "Si -3.894 6.763 31.275", "Si -3.888 0.005 33.658", "Ge -1.907 5.667 34.411", "Ge -1.955 3.369 33.606", "Si -3.898 2.238 34.457", "Si -7.823 2.293 17.605", "Ge -5.861 1.160 18.401", "Ge -5.861 5.640 17.634", "Si -7.823 4.512 18.437", "Si -7.821 4.554 20.807", "Ge -5.859 3.422 21.607", "Ge -5.859 1.108 20.838", "Si -7.821 6.775 21.637", "Si -7.820 0.023 24.006", "Ge -5.859 5.688 24.803", "Ge -5.857 3.370 24.046", "Si -7.819 2.240 24.847", "Si -7.817 2.281 27.219", "Ge -5.852 1.153 28.017", "Ge -5.859 5.638 27.238", "Si -7.817 4.505 28.041", "Si -7.816 4.548 30.409", "Ge -5.849 3.424 31.203", "Ge -5.847 1.101 30.457", "Si -7.800 6.758 31.264", "Si -7.788 0.004 33.639", "Ge -5.835 5.655 34.498", "Ge -5.850 3.370 33.639", "Si 0.010 2.257 34.374", "Si -3.887 2.290 36.835", "Ge -1.939 1.128 37.555", "Ge -1.864 5.598 36.844", "Si -3.779 4.477 37.743", "Si -3.250 4.398 40.062", "Ge -1.366 1.008 39.908", "Si -0.017 2.304 36.712", "Ge -5.905 1.178 37.484", "Ge -5.824 5.570 36.982", "Si -7.809 4.441 37.780", "Si -0.032 4.397 40.213", "Ge -6.777 1.083 39.715", "Ni -7.041 1.016 43.625", "Ni -2.861 2.677 43.672", "Ni -1.629 2.956 41.282", "Ni -5.666 0.993 41.605", "Si -1.393 1.013 42.777", "Ge -4.016 2.609 41.501", "Si -7.208 2.757 42.037", "Ge -4.613 1.006 43.746", "Ni -5.162 2.776 45.259", "Ni -1.363 1.008 45.104", "Si -4.884 1.009 46.758", "Ge -7.519 2.696 45.303", "Si -2.892 2.709 45.951", "Ni -6.908 4.399 43.721", "Ni -2.855 6.140 43.669", "Ni -1.629 5.855 41.274", "Ni -5.728 4.419 41.356", "Si -1.311 4.407 43.018", "Ge -4.003 6.200 41.497", "Si -7.222 6.054 42.050", "Ge -4.546 4.410 43.537", "Ni -5.162 6.037 45.263", "Ni -1.386 4.408 45.219", "Si -4.858 4.407 46.818", "Ge -7.516 6.117 45.295", "Si -2.891 6.105 45.949", "Ni -2.613 1.008 47.487", "Ni -6.414 2.699 47.554", "Ge -0.268 1.008 47.418", "Ni -6.165 1.009 51.337", "Ni -2.096 2.706 51.377", "Ni -0.865 2.705 49.052", "Ni -4.913 1.009 49.025", "Si -0.564 1.009 50.609", "Ge -3.216 2.701 49.153", "Si -6.453 2.704 49.809", "Ge -3.811 1.009 51.281", "Ni -1.909 1.009 55.179", "Ni -5.703 2.708 55.219", "Ni -4.457 2.708 52.899", "Ni -0.663 1.009 52.860", "Si -4.171 1.009 54.442", "Ge -6.812 2.708 52.979", "Si -2.195 2.708 53.636", "Ge -7.401 1.009 55.099", "Ni -2.597 4.407 47.527", "Ni -6.414 6.115 47.555", "Ge -0.247 4.408 47.432", "Ni -6.166 4.407 51.332", "Ni -2.096 6.108 51.377", "Ni -0.865 6.108 49.052", "Ni -4.912 4.407 49.046", "Si -0.570 4.407 50.609", "Ge -3.217 6.112 49.153", "Si -6.453 6.110 49.809", "Ge -3.807 4.407 51.290", "Ni -1.909 4.407 55.179", "Ni -5.703 6.106 55.219", "Ni -4.457 6.106 52.899", "Ni -0.663 4.407 52.860", "Si -4.171 4.407 54.442", "Ge -6.812 6.106 52.979", "Si -2.195 6.106 53.636", "Ge -7.401 4.407 55.099"], "doped": ["Si -3.906 2.321 8.059", "Ge -1.944 1.154 8.766", "Ge -1.944 5.625 8.034", "Si -3.906 4.532 8.860", "Si -3.903 4.571 11.216", "Ge -1.941 3.423 11.990", "Ge -1.941 1.107 11.207", "Si -3.902 6.790 12.034", "Si -3.900 0.035 14.401", "Ge -1.938 5.693 15.193", "Ge -1.938 3.376 14.428", "Si -3.899 2.252 15.236", "Si -7.829 2.321 8.059", "Ge -5.868 1.154 8.766", "Ge -5.868 5.625 8.034", "Si -7.829 4.532 8.860", "Si -7.826 4.571 11.216", "Ge -5.864 3.423 11.990", "Ge -5.864 1.107 11.207", "Si -7.826 6.790 12.034", "Si -7.823 0.035 14.401", "Ge -5.861 5.693 15.193", "Ge -5.861 3.376 14.428", "Si -7.823 2.252 15.236", "H -3.906 2.386 6.566", "H -1.944 5.560 6.497", "H -7.829 2.386 6.566", "H -5.867 5.560 6.497", "Si -3.897 2.295 17.604", "Ge -1.935 1.162 18.399", "Ge -1.935 5.642 17.633", "Si -3.896 4.514 18.436", "Si -3.894 4.557 20.807", "Ge -1.931 3.426 21.605", "Ge -1.932 1.111 20.837", "Si -3.893 6.778 21.638", "Si -3.891 0.026 24.008", "Ge -1.928 5.691 24.805", "Ge -1.928 3.374 24.044", "Si -3.888 2.244 24.847", "Si -3.884 2.287 27.219", "Ge -1.924 1.151 28.024", "Ge -1.925 5.639 27.241", "Si -3.891 4.514 28.035", "Si -3.891 4.563 30.401", "Ge -1.936 3.425 31.185", "Ge -1.919 1.096 30.467", "Si -3.886 6.769 31.276", "Si -3.879 0.012 33.659", "Ge -1.898 5.674 34.411", "Ge -1.947 3.375 33.610", "Si -3.890 2.244 34.462", "Si -7.820 2.295 17.604", "Ge -5.858 1.162 18.400", "Ge -5.858 5.643 17.632", "Si -7.820 4.514 18.436", "Si -7.817 4.557 20.807", "Ge -5.855 3.426 21.607", "Ge -5.855 1.111 20.838", "Si -7.817 6.778 21.637", "Si -7.815 0.026 24.006", "Ge -5.854 5.692 24.804", "Ge -5.852 3.374 24.046", "Si -7.814 2.243 24.847", "Si -7.811 2.286 27.219", "Ge -5.846 1.157 28.017", "Ge -5.852 5.642 27.239", "Si -7.811 4.509 28.042", "Si -7.809 4.552 30.411", "Ge -5.843 3.429 31.207", "Ge -5.840 1.107 30.457", "Si -7.793 6.764 31.264", "Si -7.781 0.010 33.639", "Ge -5.827 5.662 34.497", "Ge -5.843 3.375 33.644", "Si 0.017 2.263 34.380", "Si -3.878 2.305 36.841", "Ge -1.934 1.133 37.563", "Ge -1.858 5.606 36.844", "Si -3.769 4.492 37.755", "Si -3.284 4.354 40.080", "Ge -1.376 0.999 39.923", "Si -0.011 2.310 36.720", "Ge -5.895 1.185 37.484", "Ge -5.810 5.577 36.978", "Si -7.799 4.454 37.774", "Si -0.037 4.410 40.204", "Ge -6.768 1.062 39.714", "Ni -7.072 1.054 43.615", "Ni -2.853 2.679 43.698", "Ni -1.620 2.965 41.270", "Ni -5.713 0.888 41.619", "Si -1.419 1.043 42.769", "Al -4.075 2.552 41.535", "Si -7.105 2.771 41.946", "Ge -4.612 1.014 43.715", "Ni -5.155 2.767 45.258", "Ni -1.356 1.005 45.111", "Si -4.877 1.008 46.761", "Ge -7.517 2.696 45.315", "Si -2.889 2.706 45.968", "Ni -6.908 4.356 43.706", "Ni -2.841 6.140 43.671", "Ni -1.645 5.821 41.269", "Ni -5.701 4.544 41.344", "Si -1.330 4.379 43.020", "Ge -3.954 6.252 41.463", "Si -7.298 6.042 42.103", "Ge -4.535 4.411 43.520", "Ni -5.143 6.044 45.253", "Ni -1.381 4.408 45.223", "Si -4.849 4.408 46.810", "Ge -7.500 6.114 45.269", "Si -2.883 6.106 45.949", "Ni -2.604 1.002 47.493", "Ni -6.407 2.702 47.556", "Ge -0.260 1.007 47.415", "Ni -6.162 1.008 51.336", "Ni -2.092 2.707 51.379", "Ni -0.859 2.707 49.054", "Ni -4.909 1.009 49.027", "Si -0.560 1.009 50.608", "Ge -3.209 2.700 49.153", "Si -6.448 2.705 49.811", "Ge -3.807 1.009 51.285", "Ni -1.909 1.009 55.179", "Ni -5.703 2.708 55.219", "Ni -4.457 2.708 52.899", "Ni -0.663 1.009 52.860", "Si -4.171 1.009 54.442", "Ge -6.812 2.708 52.979", "Si -2.195 2.708 53.637", "Ge -7.401 1.009 55.100", "Ni -2.590 4.413 47.533", "Ni -6.407 6.114 47.551", "Ge -0.241 4.410 47.426", "Ni -6.159 4.407 51.332", "Ni -2.092 6.108 51.378", "Ni -0.860 6.108 49.052", "Ni -4.906 4.405 49.043", "Si -0.564 4.407 50.610", "Ge -3.213 6.112 49.160", "Si -6.448 6.109 49.807", "Ge -3.803 4.406 51.293", "Ni -1.909 4.407 55.179", "Ni -5.703 6.106 55.219", "Ni -4.457 6.106 52.899", "Ni -0.663 4.407 52.860", "Si -4.171 4.407 54.442", "Ge -6.812 6.106 52.979", "Si -2.195 6.106 53.637", "Ge -7.401 4.407 55.100"]}, "notes_on_the_results": {"warnings": ["In r²SCAN a site in the first atomic layer of NiSi₀.₅Ge₀.₅ is only 0.04 eV over the interface's lowest and gives a shift of +0.15 eV, so the shift hangs on which is taken.", "On some of the other sites r²SCAN's Fermi level reaches a band edge, which limits their shifts."]}, "run_times": ["r²SCAN relaxation in our DFT code, 32 runs (152 to 153 atoms): 275 to 593 s each on 16 vCPUs (AMD EPYC).", "search of the dopant's sites with the learned potential PET-MAD (152 atoms): 790 s on 16 vCPUs (AMD EPYC).", "r²SCAN single point in our DFT code, 31 runs (2 to 152 atoms): 5 to 522 s each on 16 vCPUs (AMD EPYC).", "HSE06 single point in our DFT code, 6 runs (152 atoms): 399 to 822 s each on 60 vCPUs (AMD EPYC, Intel Xeon).", "HSE06 single point in our DFT code, 2 runs (2 atoms): 6 to 7 s each on 16 vCPUs (AMD EPYC).", "HSE06 single point in our DFT code, 6 runs (152 atoms): 158 to 220 s each on 32 vCPUs (AMD EPYC).", "r²SCAN relaxation in our DFT code, 4 runs (304 atoms): 370 to 500 s each on 32 vCPUs (AMD EPYC).", "r²SCAN single point in our DFT code, 4 runs (304 atoms): 423 to 592 s each on 32 vCPUs (AMD EPYC).", "r²SCAN band edges of a bulk crystal in our DFT code, 2 runs (4 atoms): 8 to 9 s each on 16 vCPUs (AMD EPYC).", "HSE06 band edges of a bulk crystal in our DFT code (4 atoms): 20 s on 16 vCPUs (AMD EPYC)."]}